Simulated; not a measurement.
{"formula": "Mg3In2Se6", "space_group": "R3", "property": "lattice thermal conductivity", "of": {"temperature_K": 300}, "method": {"name": "the phonons' Boltzmann equation with three-phonon, four-phonon and isotope scattering, and wave-like tunnelling between branches, on forces from r²SCAN+rVV10", "program": "The DFT code, phono3py 4.13 and FourPhonon 1.3, with our own scripts for the force constants", "known_error": "In our test of r²SCAN near 300 K on 44 crystals that are bonded in three dimensions, it lay typically 13% above single crystals' measured values and 50% above polycrystals', and one in ten was off by a factor of 2."}, "notes": ["The crystal is taken as perfectly ordered, and any mixing of its elements on one kind of site, as in a solid solution, would usually lower the conductivity, and greatly if their masses differ widely.", "The conductivity is a mean over directions, for the perfect lattice as it is at 0 K, whether or not that survives to this temperature.", "The force constants were fitted to the forces in 128 randomly displaced supercells, with Born charges found by perturbation theory with r²SCAN.", "The strongest bonds set the cubic forces' share, which says little of a loosely held atom.", "The carriers' medians are weighted by the heat that each mode carries, and that of the free path needn't be the product of the other two. These medians follow whichever modes still carry the heat, so more scattering can raise them.", "Branches are counted from the lowest at each wavevector.", "The phonons' mesh has 729 wavevectors, and a listed mode's share of the heat is that of all its equivalent wavevectors together. The modes nearest Γ also stand for the longer waves that the mesh misses, so their shares, and those of the lowest frequencies, depend on the mesh.", "Tunnelling between branches is in the conductivity, and is left out of the shares of the heat and of the medians.", "An element's sites are numbered in the order in which the structure lists them.", "Wavevectors q are in the reciprocal axes of the conventional cell.", "The remaining notes are on the crystal's structure and ground state.", "The gap in r²SCAN+rVV10 is typically 20 to 30% too narrow, by our tests."], "structure": {"cell": {"a": 7.226, "c": 20.198}, "sites": [["Mg", "9b", 0.0021, 0.3171, 0], ["In", "3a", 0, 0, 0.1636], ["In", "3a", 0, 0, 0.4993], ["Se", "3a", 0, 0, 0.2941], ["Se", "3a", 0, 0, 0.6287], ["Se", "3a", 0, 0, 0.9525], ["Se", "9b", 0.0223, 0.3542, 0.4614]], "relaxed_in": "r²SCAN+rVV10", "starting_structure": "a calculated one, made by putting other elements into a structure from the Materials Project or the Crystallography Open Database and relaxing it with the learned potential PET-OMat"}, "values": {"conductivity_W_per_m_K": 3.4, "conductivity_by_axis_W_per_m_K": {"a": 3.2, "b": 3.2, "c": 3.9}, "isotopically_pure_conductivity_W_per_m_K": 3.5, "conductivity_in_100_nm_grains_W_per_m_K": 1.9, "conductivity_by_axis_within_one_100_nm_grain_W_per_m_K": {"a": 1.8, "b": 1.8, "c": 2.0}, "frequency_below_which_heat_is_carried_in_100_nm_grains_cm-1": {"50%": 37, "90%": 99}, "percent_of_heat_by_the_lowest_three_branches_in_100_nm_grains": 67, "lattice_thermal_diffusivity_mm2_per_s": 2.5, "isochoric_heat_capacity_MJ_per_m3_K": 1.4, "heat_carriers": {"median_free_path_nm": 81, "median_speed_km_per_s": 1.7, "median_lifetime_ps": 48, "percent_of_heat_capacity_that_carries_half_the_heat": 0.85}, "frequency_below_which_heat_is_carried_cm-1": {"50%": 28, "90%": 73}, "percent_of_heat_by_frequency_cm-1": {"0 to 20": 25, "20 to 40": 47, "40 to 60": 13, "60 to 80": 6, "80 to 100": 3, "100 to 120": 1, "over 120": 4}, "percent_of_heat_by_branch": {"1": 29, "2": 33, "3": 18, "4": 3, "5": 1, "6": 3, "7 to 33": 12}, "modes_that_carry_the_most_heat": [{"branch": 2, "at": "q = (1/9, 0, 0)", "equivalent_wavevectors": 6, "frequency_cm-1": 12, "speed_km_per_s": 1.9, "lifetime_ps": 220, "percent_of_heat": 5.0}, {"branch": 1, "at": "q = (1/9, 0, 0)", "equivalent_wavevectors": 6, "frequency_cm-1": 10, "speed_km_per_s": 1.8, "lifetime_ps": 210, "percent_of_heat": 4.3}, {"branch": 3, "at": "q = (1/9, 0, 0)", "equivalent_wavevectors": 6, "frequency_cm-1": 20, "speed_km_per_s": 3.1, "lifetime_ps": 66, "percent_of_heat": 4.0}, {"branch": 3, "at": "q = (1/9, 0, 1/3)", "equivalent_wavevectors": 6, "frequency_cm-1": 28, "speed_km_per_s": 3.1, "lifetime_ps": 51, "percent_of_heat": 2.6}, {"branch": 3, "at": "q = (0, 1/9, 1/3)", "equivalent_wavevectors": 6, "frequency_cm-1": 28, "speed_km_per_s": 3.1, "lifetime_ps": 49, "percent_of_heat": 2.5}, {"branch": 2, "at": "q = (1/9, 0, 1/3)", "equivalent_wavevectors": 6, "frequency_cm-1": 17, "speed_km_per_s": 2.1, "lifetime_ps": 98, "percent_of_heat": 2.3}, {"branch": 1, "at": "q = (1/9, 0, 1/3)", "equivalent_wavevectors": 6, "frequency_cm-1": 15, "speed_km_per_s": 1.8, "lifetime_ps": 130, "percent_of_heat": 2.2}, {"branch": 2, "at": "q = (0, 1/9, 1/3)", "equivalent_wavevectors": 6, "frequency_cm-1": 17, "speed_km_per_s": 2.2, "lifetime_ps": 86, "percent_of_heat": 2.1}], "heat_capacity_weighted_anharmonic_linewidth_percent_of_frequency": 1.3, "cubic_forces_at_classical_thermal_displacements_percent_of_harmonic": 21, "four_phonon_percent_of_heat_carrying_phonons_scattering": 9, "tunnelling_percent_of_conductivity": 2}, "ground_state": {"method": "r²SCAN+rVV10", "program": "dft", "energy_above_hull_meV_per_atom": 39, "magnetic_order": "none"}, "notes_on_the_results": {"notes": ["The conductivity would be 11% higher without four-phonon scattering, and 1% lower in the relaxation-time approximation.", "Our own correction for the longest sound waves, which phono3py's mesh samples poorly, gives 14% of the conductivity.", "The grains' walls are taken to scatter every phonon. The conductivity in grains includes 0.08 W/(m K) of tunnelling, which was calculated again with the walls' scattering added to the modes' widths. The values by axis within one grain include tunnelling.", "By the fitted force constants, the lowest optical mode at Γ is 47 cm⁻¹, moving the atoms mostly perpendicular to c, with 65% of its kinetic energy on Se (25% on Se4 and 23% on Se3), 21% on In (11% on In1) and 14% on Mg; and the lowest mode of the waves that double the cell, at q = (0, 0, 3/2), is 34 cm⁻¹, moving the atoms mostly perpendicular to c, with 50% of its kinetic energy on Se (48% on Se4) and 49% on In (25% on In2 and 24% on In1). Under 40 cm⁻¹ the fit can be off by tens of cm⁻¹, and can hide a weak instability. A mode can be low because its atoms are heavy, so these shares needn't show which atom is held most loosely.", "A separate calculation of its harmonic spectrum, by frozen waves, found no imaginary mode at its own wavevectors."]}, "run_times": {"this_property": ["Drawing of randomly displaced supercells: 2 s on 4 vCPUs (Intel Xeon).", "r²SCAN+rVV10 single point, 99 runs: from 14 s (33 atoms, 6 k-points) to 2.0 min (55 atoms, 6 k-points) on 4 vCPUs, summing to 77 min.", "r²SCAN+rVV10 single point, 33 runs: from 8 s (33 atoms, 2×2×2 k-mesh) to 31 s (55 atoms, 2×2×2 k-mesh) on 16 vCPUs, summing to 10 min.", "r²SCAN DFPT permittivity and Born charges with their ground state (11 atoms, 4×4×4 k-mesh, further k-points of its own for the field's response): 4.0 min on 4 vCPUs (AMD EPYC).", "phono3py and FourPhonon, phonon Boltzmann transport with three-phonon scattering and randomly sampled four-phonon processes, after a fit of force constants to given forces (11 atoms, 729 three-phonon q-points): 4.2 min on 16 vCPUs (AMD EPYC).", "Together these used 9.3 vCPU-hours."]}}